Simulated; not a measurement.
{"formula": "ThRhSn", "space_group": "P-62m", "property": "orbital make-up of the electronic states", "method": {"name": "r²SCAN, with Löwdin's projections of the states", "program": "our DFT code", "known_error": "In our tests on 61 crystals, our DFT code and VASP agreed within 0.05 eV on a centre and 1 point on a share nine times in ten, but another choice of orbitals often changes a share by 10 to 60% of itself, and typically moves a centre by 0.1 eV, or by 0.3 for an early metal's d and 0.7 for a metal's p."}, "notes": ["Our DFT code projects the states on free atoms' orbitals, made orthogonal by Löwdin's method, and our own script averages over energy, so counts and shares are approximate.", "A shell's centre is the mean energy of the middle 80% of its filled states, over all its element's atoms, and its marks are the means around their 10% and 90% points. Its count includes its share of the bonds, so a formally empty shell has one too.", "Energies are from the Fermi level, and states are counted down to −12 eV, or −17 for Th 6d, Sn 5s and Sn 5p. A shell may have gaps between its marks, so its centre is a mean and needn't be a level. Weight in a distant band can pull a mark far out, and the centre too.", "Densities of states are of both spins, and are converged to about 5%, except beside narrow peaks and in dips. Those at the Fermi level are averaged over about 0.1 eV, so beside a steep edge they take in its tail.", "The rest of the states lies in shells that aren't named, such as most elements' outer s, or in no orbital, as between the atoms. Most metals' empty p shells aren't projected on, so their neighbours' counts and shares take in part of that weight.", "The d shell of Th is wide enough to take in part of the neighbours' states, so its weight in the filled states and at the Fermi level can be too high.", "The f shell of Th is empty in the free atom, so its count is mixed in from other states, and its weight in the filled states and at the Fermi level depends much on the projection.", "These states are calculated without spin–orbit coupling, which would split Sn 5p, Th 5f and Th 6d."], "structure": {"cell": {"a": 7.548, "c": 4.117}, "sites": [["Th", "3f", 0.4134, 0, 0], ["Rh", "1a", 0, 0, 0], ["Rh", "2d", "1/3", "2/3", 0.5], ["Sn", "3g", 0.7507, 0, 0.5]], "relaxed_in": "r²SCAN", "starting_structure": "a calculated one from the Materials Project"}, "values": {"filled_shells": {"Th 6d": {"electrons_per_atom": 2.7, "centre_eV": -2.88, "lower_mark_eV": -6.3, "upper_mark_eV": -0.8}, "Th 5f": {"electrons_per_atom": 0.6, "centre_eV": -2.07, "lower_mark_eV": -4.0, "upper_mark_eV": -0.6}, "Rh 4d": {"electrons_per_atom": 8.3, "centre_eV": -2.92, "lower_mark_eV": -4.2, "upper_mark_eV": -1.6}, "Sn 5s": {"electrons_per_atom": 1.3, "centre_eV": -8.08, "lower_mark_eV": -9.6, "upper_mark_eV": -4.2}, "Sn 5p": {"electrons_per_atom": 2.7, "centre_eV": -3.14, "lower_mark_eV": -5.4, "upper_mark_eV": -0.9}}, "states_at_the_fermi_level_per_eV_per_atom": 0.22, "mean_states_per_eV_per_atom_in_ranges_from_the_fermi_level": {"−1.5 to 0 eV": 0.55, "−0.3 to 0 eV": 0.21, "0 to 0.3 eV": 0.4, "0 to 1.5 eV": 0.79}, "shares_at_the_fermi_level_percent": {"Th 6d": 40, "Rh 4d": 20, "Sn 5p": 12, "Th 5f": 10, "Sn 5s": 2, "the rest": 15}, "states_at_the_fermi_level_per_eV_per_atom_of_its_element": {"Th 6d": 0.27, "Th 5f": 0.065, "Rh 4d": 0.14, "Sn 5s": 0.016, "Sn 5p": 0.083}}, "ground_state": {"method": "r²SCAN", "program": "our DFT code", "energy_above_hull_meV_per_atom": 0, "magnetic_order": "none"}, "notes_on_the_results": {"notes": ["Within 1.5 eV of the Fermi level the density of states, per eV and atom and averaged over about 0.1 eV, is highest (1.37) at the upper end of that range. Within 1.5 eV of the Fermi level it is lowest (0.21) at −0.15 eV."]}, "run_times": {"this_property": ["Our DFT code, r²SCAN single point with density of states (9 atoms, 324 k-points, 1,600-point k-mesh for the density of states): 26 s on 16 vCPUs (AMD EPYC)."]}}